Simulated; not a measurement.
{"formula": "BaSeF", "space_group": "C2/m", "property": "surface energy and band edges", "of": {"face": "(1 1 1)", "termination": "Se, with F at 0.15 Å beneath it as cut"}, "method": {"name": "r²SCAN+rVV10 on a slab, with HSE06 for the band edges that are marked so", "program": "dft", "known_error": "In our tests on ten faces, ionisation energies were on average 0.4 eV off in HSE06 and 0.8 in r²SCAN, and up to 1.1 and 1.7 too low (MgO), and seven faces' affinities 0.3 and 0.4 eV off on average, and up to 0.9 and 1.2; the surface energy is untested."}, "notes": ["The band edges are the crystal's own, and leave out the face's states in the gap.", "The cut breaks 9.7 Ba–Se (3.41 to 3.42 Å) and 4.8 Ba–F (2.66 Å) bonds per nm², for the two new faces together.", "The slab is bare and stoichiometric. A learned potential (PET-OMat) chose its cut and starting positions, from which r²SCAN+rVV10 relaxed it, with its middle held. A reconstruction may have been missed.", "The remaining notes are on the crystal's structure and ground state.", "The gap in r²SCAN+rVV10 is typically 20 to 30% too narrow, by our tests."], "values": {"surface_energy_J_per_m2": 0.47, "ionisation_energy_eV": 4.61, "electron_affinity_eV": 2.45, "ionisation_energy_hse06_eV": 4.97, "electron_affinity_hse06_eV": 2.03, "gap_at_face_eV": 1.95, "filled_surface_states_above_valence_top_eV": 0.2, "tensile_surface_stress_averaged_over_directions_N_per_m": 1.0, "outer_atoms_move_out_from_slab_middle_A": {"Se": 0.07}}, "structure": {"cell": {"a": 6.273, "b": 6.371, "c": 7.453, "beta": 103.78}, "sites": [["Ba", "4i", 0.2073, 0, 0.8008], ["Se", "4i", 0.348, 0, 0.3702], ["F", "4g", 0, 0.238, 0]], "relaxed_in": "r²SCAN+rVV10", "starting_structure": "a calculated one, made by putting other elements into a structure from the Materials Project or the Crystallography Open Database and relaxing it with the learned potential PET-OMat", "slab": {"atoms": 42, "thickness_A": 24.5, "surface_cell": {"a": 4.47, "b": 9.31, "gamma": 97.3}}}, "ground_state": {"method": "r²SCAN+rVV10", "program": "dft", "energy_above_hull_meV_per_atom": 0, "magnetic_order": "none"}, "run_times": {"this_property": ["The learned potential PET-OMat, first guess at the structure, which DFT may not use (6 atoms): 11 s on 4 vCPUs (Intel Xeon).", "The learned potential PET-OMat, screening and relaxations of candidate slabs, 3 runs (at most 128 atoms): from 49 s (1 face) to 3.6 min (13 faces) on 16 vCPUs (AMD EPYC), summing to 5.3 min.", "r²SCAN+rVV10 relaxation in a fixed cell, 3 runs (cell with vacuum): from 76 s (24 atoms, 12 k-points, 12 steps) to 91 s (30 atoms, 6 k-points, 6 steps) on 4 vCPUs (Intel Xeon), summing to 4.3 min.", "r²SCAN+rVV10 single point, 6 runs: from 4 s (6 atoms, 105 k-points) to 1.9 min (30 atoms, 12 k-points, cell with vacuum) on 4 vCPUs, summing to 3.5 min.", "r²SCAN+rVV10 relaxation in a fixed cell, 3 runs (cell with vacuum): from 17 s (36 atoms, 12 k-points, 2 steps) to 27 s (42 atoms, 8 k-points, 4 steps) on 16 vCPUs (AMD EPYC), summing to 68 s.", "r²SCAN+rVV10 single point, 4 runs (cell with vacuum): from 14 s (30 atoms, 6 k-points) to 30 s (42 atoms, 15 k-points) on 16 vCPUs (AMD EPYC), summing to 88 s.", "r²SCAN+rVV10 single point, 2 runs (cell with vacuum): 23 s (24 atoms, 6 k-points) and 31 s (30 atoms, 4 k-points) on 4 vCPUs (Intel Xeon).", "r²SCAN+rVV10 single point with band energies, 3 runs (cell with vacuum): from 43 s (42 atoms, 12 k-points, bands at 16 k-points) to 60 s (36 atoms, 15 k-points, bands at 35 k-points) on 16 vCPUs (AMD EPYC), summing to 2.6 min.", "r²SCAN+rVV10 single point with band energies, 2 runs (6 atoms, bands at 1 k-point): 6 s (48 k-points) and 7 s (75 k-points) on 4 vCPUs (AMD EPYC).", "HSE06 single point with band energies (6 atoms, 75 k-points, bands at 3 k-points): 13 s on 16 vCPUs (AMD EPYC).", "HSE06 single point, 3 runs (cell with vacuum): from 30 s (24 atoms, 6 k-points) to 42 s (30 atoms, 6 k-points) on 16 vCPUs (AMD EPYC), summing to 1.9 min.", "Together these used 4.0 vCPU-hours.", "These runs were for 3 cuts of its faces together."]}}